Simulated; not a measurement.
{"formula": "Mg3ZnO4", "space_group": "R-3m", "property": "Bader charges", "method": {"name": "r²SCAN, with Bader's analysis of the density", "program": "our DFT code", "known_error": "In our tests on over 100 crystals, our DFT code's and VASP's mean charges of an element differed by 0.01 e in the median, and by about 0.3 e at most, in perchlorates, where our DFT code's match a calculation with all the electrons."}, "notes": ["Sites are numbered by element in the order of the structure's list, and are given only where an element's atoms differ by 0.05 e or more.", "A Bader charge is not an oxidation state: in a salt it's usually smaller, and in an alloy it also counts how the atoms share the space.", "Our own script averages the atoms' charges, and gives any maximum of the density on a bond between two like atoms of a non-metal or metalloid to those atoms.", "The remaining notes are on the crystal's structure and ground state.", "The gap in r²SCAN is typically 20 to 30% too narrow, by our tests."], "structure": {"cell": {"a": 2.987, "c": 29.208}, "sites": [["Mg", "3a", 0, 0, 0], ["Mg", "6c", 0, 0, 0.2503], ["Zn", "3b", 0, 0, 0.5], ["O", "6c", 0, 0, 0.1237], ["O", "6c", 0, 0, 0.3748]], "relaxed_in": "r²SCAN", "starting_structure": "a calculated one from the Materials Project"}, "values": {"mean_charges_e": {"Mg": 1.74, "Zn": 1.32, "O": -1.64}, "charges_of_unlike_sites_e": {"O1": -1.54, "O2": -1.74}, "mean_basin_volumes_Å3": {"Mg": 4.5, "Zn": 8.5, "O": 13.3}}, "ground_state": {"method": "r²SCAN", "program": "our DFT code", "energy_above_hull_meV_per_atom": 26, "magnetic_order": "none"}, "run_times": {"this_property": ["Our DFT code, r²SCAN single point with Bader charges (8 atoms, 675 k-points): 12 s on 4 vCPUs (Intel Xeon)."]}}